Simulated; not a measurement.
{"formula": "ZnGa5Al4", "space_group": "C2/m", "property": "Bader charges", "method": {"name": "r²SCAN, with Bader's analysis of the density", "program": "our DFT code", "known_error": "In our tests on over 100 crystals, our DFT code's and VASP's mean charges of an element differed by 0.01 e in the median, and by about 0.3 e at most, in perchlorates, where our DFT code's match a calculation with all the electrons."}, "notes": ["Sites are numbered by element in the order of the structure's list, and are given only where an element's atoms differ by 0.05 e or more.", "A Bader charge is not an oxidation state: in a salt it's usually smaller, and in an alloy it also counts how the atoms share the space.", "Our own script averages the atoms' charges, and gives any maximum of the density on a bond between two like atoms of a non-metal or metalloid to those atoms.", "Electrons between the atoms, as in an electride, count as an atom's unless the density has a maximum there."], "values": {"mean_charges_e": {"Zn": -0.48, "Ga": -0.42, "Al": 0.64}, "charges_of_unlike_sites_e": {"Ga1": -0.65, "Ga2": -0.28, "Ga3": -0.43, "Al1": 0.52, "Al2": 0.76}, "mean_basin_volumes_Å3": {"Zn": 18.1, "Ga": 21.0, "Al": 13.7}}, "structure": {"cell": {"a": 13.961, "b": 3.899, "c": 7.718, "beta": 122.05}, "sites": [["Zn", "2a", 0, 0, 0], ["Ga", "2c", 0, 0, 0.5], ["Ga", "4i", 0.3264, 0, 0.3586], ["Ga", "4i", 0.3292, 0, 0.8092], ["Al", "4i", 0.1643, 0, 0.915], ["Al", "4i", 0.4975, 0, 0.7491]], "relaxed_in": "r²SCAN", "starting_structure": "a calculated one from the Alexandria database"}, "ground_state": {"method": "r²SCAN", "program": "our DFT code", "energy_above_hull_meV_per_atom": 111, "magnetic_order": "none"}, "notes_on_the_results": {"notes": ["The remaining notes are on the crystal's structure and ground state.", "The crystal's relaxation began in space group P-1 with 10 atoms in the primitive cell, and ended within 0.03 Å of the higher symmetry of space group C2/m."]}, "run_times": {"this_property": ["Our DFT code, r²SCAN single point with Bader charges (10 atoms, 560 k-points): 20 s on 16 vCPUs (AMD EPYC)."]}}